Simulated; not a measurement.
{"formula": "FeAsO4", "space_group": "P6_422", "property": "orbital make-up of the electronic states", "method": {"name": "r²SCAN+U (U = 2.5 eV on Fe), with Löwdin's projections of the states", "program": "our DFT code", "known_error": "In our tests on eleven compounds of Cr to Ni, VASP's U, which acts on other orbitals than our DFT code's, gave the d states 1 to 9 points more of the valence edge, in one made the lowest empty state another band's, and moved the d states' centre up by up to 0.4 eV and the anion's p down by up to 0.6 in the five where those were compared, while another choice of orbitals often changes a share by 10 to 60% of itself."}, "notes": ["Our DFT code projects the states on free atoms' orbitals, made orthogonal by Löwdin's method, and our own script averages over energy, so counts and shares are approximate.", "A shell's centre is the mean energy of the middle 80% of its filled states, over all its element's atoms, and its marks are the means around their 10% and 90% points. Its count includes its share of the bonds, so a formally empty shell has one too.", "What a shell has below the lowest energy that is counted, as in the 2s bands of N, O and F, is left out, so its count can be short.", "Energies are from the valence-band top, and states are counted down to −12 eV, or −17 for As 4s. A shell may have gaps between its marks, so its centre is a mean and needn't be a level. Weight in a distant band can pull a mark far out, and the centre too.", "The U lowers the filled states of the shell that it acts on and raises the empty ones, so these figures depend on its size.", "The shares of the highest filled and the lowest empty state are means over any states that are degenerate with them. Those within 0.3 eV can differ, since a flatter band nearby can outweigh that state.", "The rest of the states lies in shells that aren't named, such as most elements' outer s, or in no orbital, as between the atoms. Most metals' empty p shells aren't projected on, so their neighbours' counts and shares take in part of that weight.", "The remaining notes are on the crystal's structure and ground state.", "A non-collinear magnetic order, of which none was calculated, may be lower.", "In our tests on oxides, the gap in r²SCAN with a U missed measured ones by 0.5 eV on average, and was about as often too wide as too narrow.", "r²SCAN+U can choose the wrong magnetic order, or give one to a crystal that really has none."], "caution": "The crystal's structure or ground state is in some doubt; see the notes after the results.", "structure": {"cell": {"a": 5.538, "c": 12.13}, "sites": [["Fe", "3c", 0.5, 0, 0], ["As", "3d", 0.5, 0, 0.5], ["O", "12k", 0.1925, 0.4131, 0.7543]], "relaxed_in": "r²SCAN+U (U = 2.5 eV on Fe)", "starting_structure": "a calculated one from the Open Quantum Materials Database"}, "values": {"filled_shells": {"Fe 3d": {"electrons_per_atom": 5.7, "centre_eV": -4.95, "lower_mark_eV": -7.0, "upper_mark_eV": -1.2}, "As 4s": {"electrons_per_atom": 0.5, "centre_eV": -8.81, "lower_mark_eV": -9.1, "upper_mark_eV": -5.9}, "As 4p": {"electrons_per_atom": 1.1, "centre_eV": -4.56, "lower_mark_eV": -6.5, "upper_mark_eV": -1.8}, "O 2p": {"electrons_per_atom": 5.1, "centre_eV": -2.2, "lower_mark_eV": -6.4, "upper_mark_eV": -0.4}}, "shares_within_0.3_eV_of_the_valence_band_top_percent": {"O 2p": 89, "Fe 3d": 9, "the rest": 2}, "shares_within_0.3_eV_of_the_conduction_band_bottom_percent": {"Fe 3d": 84, "O 2p": 10, "As 4p": 1, "As 4s": 1, "the rest": 3}, "shares_of_the_highest_filled_state_percent": {"O 2p": 93, "Fe 3d": 6, "the rest": 1}, "shares_of_the_lowest_empty_state_percent": {"Fe 3d": 85, "O 2p": 9, "As 4p": 2, "As 4s": 2, "the rest": 3}}, "ground_state": {"method": "r²SCAN+U", "program": "our DFT code", "energy_above_hull_meV_per_atom": 71, "magnetic_order": "antiferromagnetic"}, "notes_on_the_results": {"notes": ["The remaining notes are on the crystal's structure and ground state.", "The crystal lies 71 meV per atom above another structure of this formula, one from our own calculations in space group Pbcn.", "Another structure of this formula, a measured one (COD 1544550) in space group P2_1/c, lies 68 meV per atom below the crystal."]}, "run_times": {"this_property": ["Our DFT code, r²SCAN+U single point with density of states (36 atoms, 108 k-points, 432-point k-mesh for the density of states, spin-polarised): 2.0 min on 16 vCPUs (AMD EPYC)."]}}